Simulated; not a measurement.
{"formula": "Mn2GeO4", "space_group": "Pnma", "property": "dielectric response", "method": {"name": "r²SCAN+U (U = 1.7 eV on Mn) finite displacements for the vibrations and the Born charges, by forces and Berry phases, and HSE06 perturbation theory for the electronic permittivity, at 0 K, in its magnetic order", "program": "dft", "known_error": "In our tests of this method on magnetic insulators in which HSE06 gave a value, most of them with a U, the electronic permittivity was typically 5% from the measured one (12 crystals, whose mean errors reached 10%), and the static one typically 7% (15, many measured at room temperature, whose mean errors reached 21%)."}, "notes": ["Perturbation theory here doesn't take r²SCAN with spin, so the electronic permittivity is HSE06's, on the same structure.", "The indices and the reflectance, at normal incidence, hold well below the gap and above the vibrations, and the polarisability is by Clausius and Mossotti's relation. A single permittivity is a mean over directions, and the single index and the reflectance follow from the mean electronic permittivity. The principal indices are listed lowest first, and the birefringence is their spread.", "Tensors have x along a and y in the plane of a and b, and a Born tensor is that of the atom at its site's listed position, with a row for each direction of the field. An element's sites are numbered in the structure's order.", "The listed frequencies are harmonic, at Γ and transverse, with each degenerate set given once. Stability away from Γ wasn't calculated.", "The remaining notes are on the crystal's structure and ground state.", "In our tests on oxides of divalent Mn or Ni, the gap in r²SCAN with a U was mostly too narrow, by up to 1.8 eV.", "r²SCAN+U can choose the wrong magnetic order, or give one to a crystal that really has none."], "values": {"static_permittivity": 10.0, "electronic_permittivity": 3.52, "ionic_permittivity": 6.5, "refractive_index": 1.88, "principal_refractive_indices": [1.836, 1.874, 1.918], "birefringence": 0.082, "reflectance_below_the_gap": 0.093, "electronic_polarisability_Å3_per_formula_unit": 9.33, "static_permittivity_tensor": [[10.6, 0, 0], [0, 10.0, 0], [0, 0, 9.41]], "electronic_permittivity_tensor": [[3.37, 0, 0], [0, 3.51, 0], [0, 0, 3.68]], "born_charges_e": [{"site": "Mn1", "mean": 2.33, "tensor": [[1.98, -0.41, 0.13], [-0.4, 2.37, -0.28], [0.05, -0.09, 2.63]]}, {"site": "Mn2", "mean": 2.45, "tensor": [[2.7, 0, 0.07], [0, 2.51, 0], [-0.04, 0, 2.14]]}, {"site": "Ge", "mean": 3.04, "tensor": [[2.68, 0, 0], [0, 3.01, 0], [-0.07, 0, 3.43]]}, {"site": "O1", "mean": -1.97, "tensor": [[-2.22, 0, 0.01], [0, -1.76, 0], [0.05, 0, -1.92]]}, {"site": "O2", "mean": -1.96, "tensor": [[-1.59, 0, -0.03], [0, -1.64, 0], [-0.05, 0, -2.63]]}, {"site": "O3", "mean": -1.95, "tensor": [[-1.78, 0.23, 0.07], [0.23, -2.25, 0], [-0.02, 0.09, -1.82]]}], "infrared_active_frequencies_cm-1": [88, 92, 134, 147, 149, 156, 157, 170, 172, 179, 216, 236, 251, 255, 263, 297, 300, 311, 318, 325, 349, 352, 378, 389, 412, 421, 424, 439, 669, 681, 720, 732, 733, 751, 756], "permittivity_that_each_adds": [0.01, 0.0, 0.0, 0.0, 0.51, 0.02, 0.1, 0.09, 0.32, 0.01, 0.21, 0.83, 0.31, 0.06, 0.88, 0.07, 0.08, 0.06, 0.15, 0.84, 0.52, 0.26, 0.09, 0.0, 0.02, 0.51, 0.0, 0.0, 0.16, 0.21, 0.01, 0.01, 0.0, 0.15, 0.01], "other_optical_frequencies_cm-1": [42, 93, 99, 104, 112, 130, 133, 139, 160, 169, 176, 188, 206, 208, 212, 218, 227, 228, 230, 263, 266, 286, 290, 291, 297, 337, 339, 345, 351, 363, 387, 400, 448, 455, 457, 461, 475, 649, 655, 682, 695, 698, 731, 736, 753, 763], "highest_polar_longitudinal_frequency_cm-1": 818}, "measured": ["Measured on Mn2GeO4 (high-pressure form, orthorhombic, Pbam): refractive index 2.04 (mean index)."], "structure": {"cell": {"a": 10.704, "b": 6.311, "c": 5.067}, "sites": [["Mn", "4a", 0, 0, 0], ["Mn", "4c", 0.2201, 0.25, 0.489], ["Ge", "4c", 0.4031, 0.25, 0.9341], ["O", "4c", 0.0537, 0.25, 0.7198], ["O", "4c", 0.4064, 0.25, 0.2775], ["O", "8d", 0.1652, 0.5295, 0.2743]], "relaxed_in": "r²SCAN+U (U = 1.7 eV on Mn)", "starting_structure": "a calculated one from the Materials Project"}, "ground_state": {"method": "r²SCAN+U", "program": "dft", "energy_above_hull_meV_per_atom": 0, "magnetic_order": "antiferromagnetic"}, "notes_on_the_results": {"notes": ["Of the 6.50 that the ions add to the mean permittivity, 0.88 comes from the vibration at 263 cm⁻¹ (kinetic energy 63% Mn, 20% O and 17% Ge), 0.84 from that at 325 cm⁻¹ (88% O) and 0.83 from that at 236 cm⁻¹ (82% Mn and 15% O). The lowest vibration that adds 0.1 or more is at 149 cm⁻¹ (70% Mn and 24% Ge), and adds 0.51. The polar vibrations' mean frequency, weighted by what each adds and taken over inverse squares, is 251 cm⁻¹.", "The lowest optical vibration's kinetic energy is 61% Mn, 21% Ge and 18% O, and the highest one's 83% O and 17% Ge.", "The structure's symmetry forbids piezoelectricity.", "For comparison, the crystal was relaxed again and calculated wholly in PBEsol, with a U of 3.9 eV on Mn. Its volume there is 0.3% larger. That gives a mean electronic permittivity of 4.02 and a static one of 10.8, with the lowest vibration at 41 cm⁻¹. That relaxation, and any run in PBEsol with phonons or Berry phases, count in this record's times, but not in its values."]}, "run_times": {"this_property": ["r²SCAN+U finite-difference Γ-point phonons with their ground state (28 atoms, 48 k-points, spin-polarised): 25 min on 16 vCPUs (AMD EPYC).", "r²SCAN+U single point with Berry-phase polarisation, 26 runs (28 atoms, 90 k-points, spin-polarised): 1.8 to 6.2 min each on 16 vCPUs (AMD EPYC), summing to 1.7 h.", "HSE06 single point (28 atoms, 18 k-points, spin-polarised): 60 s on 16 vCPUs (AMD EPYC).", "HSE06 DFPT permittivity and Born charges with their ground state (28 atoms, 18 k-points, spin-polarised): 31 min on 32 vCPUs (AMD EPYC).", "PBEsol+U single point (28 atoms, 36 k-points, spin-polarised): 43 s on 4 vCPUs (Intel Xeon Platinum 8259CL).", "PBEsol+U single point (28 atoms, 120 k-points, spin-polarised): 3 s on one H100 GPU.", "PBEsol+U relaxation (28 atoms, 36 k-points, spin-polarised, 5 steps): 18 s on 16 vCPUs (AMD EPYC).", "PBEsol+U single point with band energies (28 atoms, 120 k-points, bands at 85 k-points, spin-polarised): 4.2 min on 4 vCPUs (Intel Xeon Platinum 8488C).", "PBEsol+U single point with band energies (28 atoms, 120 k-points, bands at 20 k-points, spin-polarised): 37 s on 16 vCPUs (AMD EPYC).", "PBEsol+U DFPT Γ-point phonons, permittivity and Born charges with their ground state (28 atoms, 48 k-points, 192-point k-mesh for the field's response in a reduced basis, spin-polarised): 56 min on 16 vCPUs (AMD EPYC).", "Together these used 66 vCPU-hours and 3 s of an H100."]}}